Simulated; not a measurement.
{"material": "amorphous Si₇₉Al₂₁ oxynitride with 13% N", "family": "silicate glasses and oxynitrides", "design": {"base": "Si", "second": "Al", "second_percent": 21, "third": null, "third_percent": 0, "fourth": null, "fourth_percent": 0, "nitrogen": 13}, "nominal_atomic_percent": {"Al": 7.56, "N": 8.32, "O": 55.7, "Si": 28.42}, "method": "The learned potential PET-MAD-S 1.6 cooled 6 melts of about 100 atoms (starting temperature 3900 to 4500 K) at 85 to 98 K/ps, with its pressure corrected to DFT's, to 45% of their starting temperature, and then to 300 K in a few ps. r²SCAN+rVV10 then relaxed each glass's atoms and volume at 0 K. Springs kept the hot anions from pairing. So fast a quench leaves more disorder than a real glass has, and the composition may really crystallise or unmix. VASP then calculated the cells in r²SCAN+rVV10 at one k-point, without spin. A cell counts as relaxed if no force is over 0.15 eV/Å. A learned potential proposes how the ions follow a strain or a field, and directions in which it slides are pinned. That can leave one cell's modulus a fifth too high. The moduli are Voigt's averages, an upper bound. Neighbours are counted within 1.32 times the cation's usual distance to its three nearest anions, and their means are over the cations. The mean bond length averages each kind of bond's median. The formation energy is from the elements' crystals and molecules, whose runs had their own cutoff and k-meshes, with no correction. The electrons' responses are plain r²SCAN's. The spectrum is of independent electrons on a finer mesh, with the empty bands raised by HSE06's shift. Tauc's line is fitted where α is 30,000 to 200,000 per cm, and no gap is given where it ends well below the cells' lowest transitions. The index is at 633 nm, from ε∞ in a finite field, with that spectrum's dispersion.", "check_against_measurements": {"summary": "Against measurements on dense films and bulk glasses of oxides and oxynitrides, this method's mean error, and its root-mean-square error in a change, were: density 1% low and 5% (45 cases); Young's modulus 18% low and 21% (29 cases); index 1% high and 3% (34 cases); dielectric constant κ 3% low and 37% (76 cases); Tauc gap 13% low and 23% (31 cases, and 1 with no value). Over amorphous materials of all sorts, they were 1% high and 2% for 50 bond lengths, and 1% high and 13% for 53 coordination numbers. No formation energy or thermal conductivity was compared.", "properties": {"density": {"bar": "met", "least_change_taken_as_resolved": "12%"}, "Young's modulus": {"bar": "missed, with an error in a change of 21% (23% among films), against a bar of 11% and 64% for predicting no change", "least_change_taken_as_resolved": "26%"}, "refractive index": {"bar": "missed, with an error in a change of 4.1% among films, against a bar of 3.5% and 19% for predicting no change", "least_change_taken_as_resolved": "7%"}, "dielectric constant κ": {"bar": "missed, with an error in a change of 37% (45% among films), against a bar of 15% and 90% for predicting no change", "least_change_taken_as_resolved": "45%"}, "Tauc gap": {"bar": "missed, with an error in a change of 23%, against a bar of 9% and 39% for predicting no change", "least_change_taken_as_resolved": "26%"}, "mean bond length": {"bar": "missed, with an error in a change of 2.7% among films, against a bar of 2% and 22% for predicting no change", "least_change_taken_as_resolved": "4%"}, "mean coordination number": {"bar": "missed, with an error in a change of 13% (15% among films), against a bar of 10% and 69% for predicting no change", "least_change_taken_as_resolved": "17%"}}}, "density_g_per_cm3": {"mean": 2.485, "standard_error": 0.079, "cells": 6}, "youngs_modulus_gpa": {"mean": 96.033, "standard_error": 7.167, "cells": 6}, "refractive_index": {"mean": 1.594, "standard_error": 0.008, "cells": 4}, "static_dielectric_constant": {"mean": 5.396, "standard_error": 0.108, "cells": 4}, "tauc_gap_ev": {"mean": 6.327, "standard_error": 0.077, "cells": 4}, "mean_coordination": {"mean": 4.028, "standard_error": 0.024, "cells": 6}, "mean_bond_length_angstrom": {"mean": 1.668, "standard_error": 0.004, "cells": 6}, "formation_energy_ev_per_atom": {"mean": -2.71, "standard_error": 0.013, "cells": 6}, "reuss_lower_bound_on_youngs_modulus_gpa": 87.439, "neighbours": {"Al": {"N": {"number": 0.565, "median_distance_angstrom": 1.863}, "O": {"number": 3.543, "median_distance_angstrom": 1.75}}, "N": {"Al": {"number": 0.52, "median_distance_angstrom": 1.863}, "Si": {"number": 2.54, "median_distance_angstrom": 1.726}}, "O": {"Al": {"number": 0.485, "median_distance_angstrom": 1.75}, "Si": {"number": 1.661, "median_distance_angstrom": 1.623}}, "Si": {"N": {"number": 0.743, "median_distance_angstrom": 1.726}, "O": {"number": 3.263, "median_distance_angstrom": 1.623}}}, "spectrum": {"note": "Near and below the gap it includes the defect states that so fast a quench leaves.", "photon_energy_ev": [5.3, 5.8, 6.3, 6.8, 7.3, 7.8, 8.3, 8.8, 9.3], "epsilon_2": [0.002, 0.009, 0.035, 0.095, 0.181, 0.333, 0.546, 0.843, 1.145]}, "notes_on_the_results": {"remarks": ["HSE06's highest filled and lowest empty levels at Γ, which may be a defect's, lie 5.81, 5.06, 4.49, 5.53 eV apart in the cells. It puts the six levels on each side of the gap 1.05 eV further apart, on average, than r²SCAN does.", "Tauc's line is fitted to the cells' mean r²SCAN spectrum of independent electrons, raised by that much, where α is 30,000 to 200,000 cm⁻¹. α first reaches 10,000 cm⁻¹ at 6.45 eV and 100,000 cm⁻¹ at 8.15 eV.", "The cells' own indices are 1.607, 1.598, 1.602, 1.571, and those cells' mean density is 2.598 g/cm³."]}, "run_times": ["melt and quench on the learned potential PET-MAD-S 1.6 (with VASP's single points, to correct its pressure), 6 runs (100 to 103 atoms): 3,552 to 3,865 s each on 4 vCPUs (Intel Xeon).", "r²SCAN+rVV10 relaxation in VASP, 6 runs (100 to 103 atoms): 175 to 692 s each on 16 vCPUs (AMD EPYC, Intel Xeon).", "r²SCAN response to a field in VASP, 4 runs (100 atoms): 457 to 1,294 s each on 16 vCPUs (AMD EPYC, Intel Xeon).", "r²SCAN+rVV10 force constants in VASP, 4 runs (100 atoms): 370 to 592 s each on 16 vCPUs (AMD EPYC, Intel Xeon).", "r²SCAN+rVV10 elastic constants in VASP, 6 runs (100 to 103 atoms): 572 to 1,142 s each on 16 vCPUs (AMD EPYC, Intel Xeon).", "HSE06 levels in VASP, 4 runs (100 atoms): 96 to 172 s each on 16 vCPUs (AMD EPYC, Intel Xeon).", "r²SCAN optical spectrum in VASP, 4 runs (100 atoms): 391 to 575 s each on 16 vCPUs (AMD EPYC, Intel Xeon)."]}